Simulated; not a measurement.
{"material": "amorphous Ge₅₀Se₂₉Te₂₁", "family": "infrared chalcogenide glasses", "design": {"base": "Ge", "second": "Se", "second_percent": 29, "third": "Te", "third_percent": 21, "fourth": null, "fourth_percent": 0}, "nominal_atomic_percent": {"Ge": 50.0, "Se": 29.0, "Te": 21.0}, "method": "One cell of this glass, which learned potentials quenched from the melt and DFT then relaxed. One cell's values scatter about the glass's. The melts were cooled under a load, which was chosen to bring six trial glasses near their measured densities. So fast a quench leaves more disorder than a real glass has, and the composition may really crystallise or unmix. The cells were relaxed in r²SCAN+rVV10 at one k-point, without spin, first by VASP and then more tightly by our DFT code, which moved this cell's atoms by up to 0.49 Å. The density, the neighbours, the spectrum and HSE06's levels are our DFT code's, of the cells as it left them. The moduli, the formation energy and any dielectric constant are VASP's, of the cells as VASP had left them. A cell counts as relaxed if no force is over 0.15 eV/Å. A learned potential proposes how the ions follow a strain or a field, and directions in which it slides are pinned. That can leave one cell's modulus a fifth too high. The moduli are Voigt's averages, an upper bound. Neighbours are counted within 0.4 Å of the sum of their covalent radii but not across four-membered rings, and their means are over the atoms. The mean bond length averages each kind of bond's median. The formation energy is from the elements' crystals and molecules, whose runs had their own cutoff and k-meshes, with no correction. The electrons' responses are plain r²SCAN's. The spectrum is our DFT code's, of independent electrons on a 2×2×2 mesh, with the empty bands raised by HSE06's shift. Tauc's line is fitted where α is 100,000 to 400,000 per cm. The index is at 1550 nm, from that spectrum alone. The index leaves out the defects' absorption, below the Tauc gap or under 0.25 eV in r²SCAN. A nearly gapless cell's index can be a fifth from the others'. In plain r²SCAN this cell's gap is 0.34 eV at Γ, but 0.03 eV on the spectrum's mesh, so a gap at Γ overstates its band gap.", "check_against_measurements": {"summary": "Against measurements on chalcogenide films and glasses, this method's mean error, and its root-mean-square error in a change, were: density 3% low and 4% (32 cases, and 1 with no value); Young's modulus 14% low and 20% (32 cases); index 7% high and 11% (18 cases); dielectric constant κ 4% high and 24% (8 cases, and 2 with no value); Tauc gap 22% low and 29% (27 cases). Over amorphous materials of all sorts, they were 1% high and 2% for 50 bond lengths, and 1% high and 13% for 53 coordination numbers. Between like materials the Tauc gap did no better than predicting no change. There were too few cases to judge dielectric constant κ. No formation energy or thermal conductivity was compared. The check didn't have our DFT code's relaxation, spectra and levels, so the errors with those are untested.", "properties": {"density": {"bar": "met", "least_change_taken_as_resolved": "10%"}, "Young's modulus": {"bar": "missed, with an error in a change of 20%, against a bar of 13% and 44% for predicting no change", "least_change_taken_as_resolved": "22%"}, "refractive index": {"bar": "missed, with an error in a change of 11%, against a bar of 3.5% and 22% for predicting no change", "least_change_taken_as_resolved": "13%"}, "mean bond length": {"bar": "missed, with an error in a change of 2.7% among films, against a bar of 2% and 22% for predicting no change", "least_change_taken_as_resolved": "4%"}, "mean coordination number": {"bar": "missed, with an error in a change of 13% (15% among films), against a bar of 10% and 69% for predicting no change", "least_change_taken_as_resolved": "17%"}}, "failed": {"Tauc gap, between like materials": "an error in a change of 29%, against a bar of 9% and 24% for predicting no change"}}, "atoms_in_the_cell": {"Ge": 50, "Se": 29, "Te": 21}, "density_g_per_cm3": 4.981, "youngs_modulus_gpa": null, "mean_coordination": 2.98, "mean_bond_length_angstrom": 2.567, "formation_energy_ev_per_atom": -0.036, "refractive_index": null, "tauc_gap_ev": 0.483, "bulk_modulus_gpa": null, "shear_modulus_gpa": null, "hse06_gap_between_levels_at_gamma_ev": 0.489, "failures": ["It gave no response to a field. As VASP had left it, its gap in r²SCAN is under 0.25 eV, which is too narrow for a finite field."], "structure_from_the_learned_potential": {"cubic_cell_side_angstrom": 14.139, "positions_angstrom": {"Ge": [[5.969, 6.657, 1.493], [13.592, 7.699, 4.337], [8.609, 0.312, 13.902], [10.13, 8.887, 0.921], [3.156, 9.007, 8.492], [4.166, 9.784, 6.219], [1.39, 12.713, 11.649], [8.329, 9.025, 2.723], [2.788, 8.516, 2.754], [6.741, 12.524, 3.283], [6.924, 2.551, 1.741], [9.936, 2.326, 0.555], [11.078, 11.173, 3.997], [6.088, 9.29, 4.418], [7.004, 1.305, 5.296], [2.375, 1.273, 8.26], [9.07, 9.511, 10.067], [10.906, 11.432, 7.797], [13.698, 13.236, 8.361], [3.392, 8.991, 11.117], [7.883, 11.464, 11.145], [2.67, 5.773, 13.296], [6.744, 0.963, 11.101], [7.873, 7.352, 9.825], [0.484, 13.804, 2.61], [4.766, 11.051, 11.867], [8.941, 13.851, 5.467], [10.192, 2.195, 3.077], [0.611, 2.793, 9.39], [11.281, 9.151, 11.159], [12.247, 8.26, 2.123], [13.131, 11.589, 0.218], [1.454, 10.14, 14.058], [13.441, 3.959, 1.254], [4.845, 5.065, 10.247], [13.926, 0.501, 12.252], [4.979, 2.087, 6.557], [9.879, 5.564, 1.201], [9.595, 4.732, 7.593], [6.184, 4.814, 8.13], [2.402, 4.973, 9.622], [3.8, 3.433, 13.573], [12.812, 4.674, 6.904], [0.785, 5.915, 0.812], [12.064, 3.769, 3.308], [3.175, 12.186, 4.201], [13.933, 2.641, 4.42], [0.634, 7.449, 6.965], [11.647, 6.633, 11.871], [10.805, 13.854, 3.626]], "Se": [[5.571, 0.42, 3.494], [1.362, 6.33, 11.351], [2.884, 1.158, 5.859], [5.047, 10.926, 2.719], [7.745, 11.779, 5.287], [1.339, 6.383, 3.158], [9.609, 7.189, 13.406], [2.107, 9.865, 4.807], [4.942, 4.422, 6.125], [7.117, 6.961, 7.582], [13.045, 10.586, 2.487], [8.299, 4.008, 0.03], [5.678, 3.593, 11.935], [1.036, 10.25, 11.608], [6.295, 0.671, 13.592], [7.838, 3.074, 8.171], [6.807, 10.69, 13.131], [4.633, 1.827, 8.914], [0.798, 3.951, 6.127], [12.979, 0.836, 9.977], [11.397, 2.952, 7.538], [2.935, 6.649, 7.802], [0.82, 9.48, 8.28], [9.259, 9.744, 7.735], [4.281, 12.151, 6.365], [8.169, 6.528, 2.815], [10.101, 8.985, 4.371], [13.168, 6.366, 8.476], [4.792, 7.317, 3.675]], "Te": [[2.186, 12.816, 9.075], [1.282, 2.345, 2.208], [11.604, 5.855, 4.809], [9.567, 5.427, 10.348], [5.8, 7.264, 11.388], [8.877, 12.667, 1.728], [12.013, 3.356, 13.306], [9.371, 13.706, 11.526], [10.711, 10.748, 13.31], [8.112, 3.471, 4.236], [1.903, 2.046, 11.636], [12.732, 10.911, 6.04], [13.453, 0.178, 5.091], [4.845, 4.217, 1.983], [9.848, 13.82, 7.886], [12.336, 13.996, 1.094], [3.348, 12.641, 13.42], [5.828, 12.525, 9.908], [13.612, 7.93, 13.975], [3.566, 8.229, 13.926], [12.247, 11.426, 10.021]]}}, "structure_relaxed_by_dft": {"cubic_cell_side_angstrom": 14.207, "positions_angstrom": {"Ge": [[6.034, 6.785, 1.531], [13.626, 7.626, 4.292], [8.197, 0.444, 0.067], [10.245, 8.939, 0.955], [3.013, 9.029, 8.617], [4.177, 9.845, 6.339], [1.297, 12.812, 11.714], [8.432, 9.047, 2.805], [2.882, 8.462, 2.849], [6.73, 12.572, 3.423], [7.033, 2.626, 1.742], [10.093, 2.189, 0.241], [11.177, 11.184, 3.872], [6.16, 9.341, 4.532], [6.976, 1.32, 5.301], [2.338, 1.314, 8.192], [9.268, 9.574, 10.255], [10.818, 11.699, 7.867], [13.711, 13.559, 8.43], [3.263, 9.134, 11.259], [7.879, 11.492, 11.285], [2.777, 5.761, 13.313], [6.619, 0.842, 11.283], [8.08, 7.367, 9.935], [0.399, 13.896, 2.453], [4.69, 11.109, 11.975], [8.937, 13.977, 5.533], [10.186, 2.16, 2.835], [0.681, 2.879, 9.474], [11.653, 9.31, 11.134], [12.392, 8.303, 2.109], [13.298, 11.626, 0.24], [1.52, 10.235, 14.171], [13.52, 4.093, 1.122], [4.987, 5.121, 10.306], [14.152, 0.721, 12.383], [4.983, 2.145, 6.555], [9.994, 5.556, 1.239], [9.716, 4.674, 7.715], [6.293, 4.869, 8.164], [2.534, 4.957, 9.679], [3.978, 3.459, 13.563], [12.836, 4.602, 6.789], [0.908, 5.94, 0.831], [12.132, 3.664, 3.166], [3.089, 12.125, 4.212], [14.072, 2.59, 4.28], [0.567, 7.464, 7.014], [11.794, 6.527, 12.042], [10.693, 13.972, 3.591]], "Se": [[5.565, 0.402, 3.508], [1.399, 6.273, 11.404], [2.933, 1.238, 5.776], [5.107, 10.91, 2.825], [7.715, 11.869, 5.446], [1.408, 6.388, 3.201], [9.755, 7.196, 13.521], [2.125, 9.774, 4.886], [4.991, 4.501, 6.185], [7.325, 6.987, 7.672], [13.32, 10.549, 2.529], [8.41, 4.031, 0.111], [5.896, 3.654, 11.956], [0.981, 10.272, 11.717], [5.897, 0.526, 13.659], [7.892, 3.068, 8.22], [6.706, 10.691, 13.23], [4.617, 1.792, 8.891], [0.774, 3.926, 6.054], [13.062, 1.003, 10.162], [11.456, 2.855, 7.469], [2.911, 6.702, 7.866], [0.668, 9.441, 8.435], [9.358, 9.844, 7.899], [4.09, 12.233, 6.411], [8.229, 6.561, 2.797], [10.229, 8.979, 4.437], [13.111, 6.289, 8.393], [4.906, 7.32, 3.792]], "Te": [[2.051, 12.914, 9.125], [1.24, 2.322, 1.978], [11.628, 5.741, 4.693], [9.642, 5.324, 10.504], [5.923, 7.348, 11.361], [8.756, 12.654, 1.798], [12.359, 3.879, 13.053], [9.178, 13.753, 11.905], [10.926, 10.775, 13.391], [8.181, 3.419, 4.165], [2.197, 1.93, 11.498], [12.668, 11.177, 6.118], [13.569, 0.158, 4.988], [4.897, 4.323, 1.872], [9.578, 13.98, 8.066], [12.3, 13.963, 1.017], [3.207, 12.649, 13.563], [5.782, 12.417, 9.955], [13.755, 7.905, 14.044], [3.616, 8.297, 13.887], [12.177, 11.816, 10.11]]}}, "structure_as_vasp_had_left_it": {"cubic_cell_side_angstrom": 14.211, "positions_angstrom": {"Ge": [[5.999, 6.77, 1.603], [13.69, 7.729, 4.276], [8.56, 0.298, 14.1], [10.235, 8.95, 0.885], [3.13, 9.084, 8.559], [4.005, 9.88, 6.26], [1.407, 12.757, 11.733], [8.344, 9.162, 2.617], [2.892, 8.554, 2.81], [6.683, 12.534, 3.415], [7.046, 2.607, 1.803], [10.069, 2.296, 0.521], [11.191, 11.252, 3.93], [5.984, 9.33, 4.624], [7.016, 1.328, 5.301], [2.401, 1.289, 8.221], [9.163, 9.594, 10.195], [10.861, 11.679, 7.869], [13.876, 13.419, 8.349], [3.353, 8.969, 11.168], [7.903, 11.542, 11.241], [2.726, 5.7, 13.336], [6.765, 0.918, 11.241], [7.969, 7.408, 9.927], [0.347, 13.9, 2.444], [4.735, 11.034, 11.934], [8.917, 13.91, 5.55], [10.186, 2.193, 3.083], [0.704, 2.847, 9.441], [11.468, 9.244, 11.127], [12.35, 8.316, 2.086], [13.346, 11.698, 0.182], [1.573, 10.128, 14.151], [13.463, 4.045, 1.206], [4.932, 5.073, 10.352], [14.104, 0.572, 12.328], [5.036, 2.137, 6.578], [10.014, 5.616, 1.232], [9.638, 4.73, 7.592], [6.238, 4.884, 8.205], [2.492, 4.966, 9.68], [3.91, 3.386, 13.63], [12.848, 4.679, 6.838], [0.828, 5.922, 0.792], [12.117, 3.727, 3.286], [2.972, 12.206, 4.162], [14.036, 2.589, 4.37], [0.638, 7.5, 6.975], [11.796, 6.66, 11.907], [10.742, 13.91, 3.629]], "Se": [[5.613, 0.434, 3.488], [1.318, 6.203, 11.442], [2.981, 1.241, 5.801], [5.0, 10.904, 2.831], [7.652, 11.84, 5.462], [1.383, 6.433, 3.126], [9.775, 7.208, 13.434], [1.927, 9.963, 4.881], [4.983, 4.488, 6.204], [7.176, 7.042, 7.686], [13.198, 10.633, 2.475], [8.399, 4.06, 0.134], [5.825, 3.582, 11.996], [1.056, 10.26, 11.698], [6.244, 0.572, 13.683], [7.879, 3.12, 8.309], [6.809, 10.707, 13.193], [4.677, 1.805, 8.918], [0.769, 3.92, 6.107], [13.093, 0.821, 10.052], [11.425, 2.948, 7.485], [2.937, 6.688, 7.878], [0.759, 9.503, 8.35], [9.351, 9.855, 7.846], [4.04, 12.281, 6.341], [8.294, 6.641, 2.809], [10.154, 9.099, 4.288], [13.174, 6.38, 8.414], [4.815, 7.273, 3.814]], "Te": [[2.204, 12.88, 9.15], [1.223, 2.345, 2.091], [11.673, 5.851, 4.748], [9.696, 5.477, 10.365], [5.9, 7.273, 11.474], [8.812, 12.646, 1.817], [12.11, 3.535, 13.286], [9.399, 13.744, 11.718], [10.954, 10.783, 13.344], [8.108, 3.54, 4.257], [2.104, 1.948, 11.56], [12.712, 11.094, 6.125], [13.607, 0.126, 5.041], [4.924, 4.255, 1.911], [9.632, 13.984, 8.079], [12.204, 14.007, 1.018], [3.348, 12.626, 13.554], [5.823, 12.534, 9.975], [13.743, 7.949, 14.031], [3.621, 8.103, 14.129], [12.302, 11.64, 10.072]]}}, "electronic_dielectric_constant": null, "notes_on_the_results": {"why_null": "Values of refractive_index that aren't known to be sound are left out. Values of youngs_modulus_gpa, bulk_modulus_gpa and shear_modulus_gpa that aren't known to be sound are left out."}, "run_times": ["melt and quench on a learned NEP in LAMMPS, and an anneal on PET-MAD-S 1.6, 6 runs (100 atoms): 1,094 to 1,122 s each on 4 vCPUs (AMD EPYC).", "r²SCAN+rVV10 relaxation in our DFT code, 6 runs (100 atoms): 134 to 399 s each on 8 vCPUs (AMD EPYC, Intel Xeon).", "r²SCAN optical spectrum and HSE06 levels in our DFT code, 6 runs (100 atoms): 137 to 191 s each on 16 vCPUs (AMD EPYC)."]}